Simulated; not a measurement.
{"formula": "PuPt3", "space_group": "Pm-3m", "property": "Bader charges", "method": {"name": "r²SCAN, with Bader's analysis of the density", "program": "our DFT code", "known_error": "In our tests on over 100 crystals, our DFT code's and VASP's mean charges of an element differed by 0.01 e in the median, and by about 0.3 e at most, in perchlorates, where our DFT code's match a calculation with all the electrons."}, "notes": ["A Bader charge is not an oxidation state: in a salt it's usually smaller, and in an alloy it also counts how the atoms share the space.", "Our own script averages the atoms' charges, and gives any maximum of the density on a bond between two like atoms of a non-metal or metalloid to those atoms.", "Electrons between the atoms, as in an electride, count as an atom's unless the density has a maximum there.", "The values leave out spin–orbit coupling.", "The remaining notes are on the crystal's structure and ground state.", "A partly filled 5f shell has several states in r²SCAN, and a calculation can end in one that is up to 0.1 eV per atom above the lowest, with another gap and another ranking of the magnetic orders. In our tests, r²SCAN's volumes for metals with moments on plutonium ran from 6% too small to 10% too large.", "The ground state's moments on plutonium are the spins alone, without the orbital moments that spin–orbit coupling brings. The real moments on plutonium, and their order, may be quite different, and in many such metals they vanish.", "DFT can miss strong correlation in the 5f bands of plutonium, so the real states at the Fermi level may be quite different.", "r²SCAN can give a metal moments that are too large, or that the real one lacks, and can choose the wrong order."], "caution": "The crystal's structure or ground state is in some doubt; see the notes after the results.", "values": {"mean_charges_e": {"Pu": 1.59, "Pt": -0.53}, "mean_basin_volumes_Å3": {"Pu": 16.3, "Pt": 18.2}}, "structure": {"cell": {"a": 4.139}, "sites": [["Pu", "1a", 0, 0, 0], ["Pt", "3c", 0, 0.5, 0.5]], "relaxed_in": "r²SCAN", "starting_structure": "a measured one from the Crystallography Open Database"}, "ground_state": {"method": "r²SCAN", "program": "our DFT code", "energy_above_hull_meV_per_atom": 0, "magnetic_order": "ferromagnetic"}, "notes_on_the_results": {"notes": ["The remaining notes are on the crystal's structure and ground state.", "Learned potentials relaxed some other structures of this formula and put them higher, and DFT didn't calculate them, so one may still be lower."]}, "run_times": {"this_property": ["Our DFT code, r²SCAN single point with Bader charges (4 atoms, 3,456 k-points, spin-polarised): 36 s on 4 vCPUs (AMD EPYC)."]}}